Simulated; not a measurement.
{"formula": "CrRhTiO6", "space_group": "P4_2nm", "property": "magnetic ground state among collinear orders", "method": {"name": "r²SCAN+U (U = 1 eV on Cr and 1.4 eV on Ti)", "program": "dft", "known_error": "On oxides and halides with a U in our tests, it told rightly whether a magnet has a net moment or is an antiferromagnet in 158 of 184, missed measured ordered moments by 0.3 μB on average, and gave an order to 10 of 11 that really have none. Its competing phases and elements may have used any of our builds. Put on one zero, their energies agreed within 0.13 meV per atom in nine of ten, but about one magnetic run in fifty ended in another state."}, "notes": ["The moments are spins alone, and a site's is that within a sphere whose radius is about 0.4 of its atom's shortest bond. That holds only a third to three quarters of a 4d or 5d ion's spin.", "A label such as O1 counts that element's sites, in the structure's order.", "The polarisation is averaged over about 0.1 eV."], "caution": "Some of these results are doubtful; see the notes after them.", "values": {"magnetic_order": "ferrimagnetic", "kind_of_order_is_decided_in_this_method": true, "net_moment_μB_per_formula_unit": 1.0, "magnetisation_T": 0.13, "site_moments_μB": {"Cr": 1.96, "Rh": -0.54, "Ti": 0.06, "O1": -0.12, "O2": -0.12, "O3": -0.14}, "spin_polarisation_at_fermi_level_percent": 100, "whole_band_gap_of_the_insulating_spin_eV": 1.65, "list_of_orders": [{"order": "parallel spins on Cr with Rh opposed", "energy_meV_per_magnetic_atom": 0}, {"order": "spins opposed in none of the Cr–Cr pairs at 4.52 Å and all at 5.50 Å", "energy_meV_per_magnetic_atom": 29}, {"order": "spins opposed in none of the Cr–Cr pairs at 4.52 Å and half at 5.50 Å (0.4 μB on Rh)", "energy_meV_per_magnetic_atom": 45}, {"order": "spins opposed in half of the Cr–Cr pairs at 4.52 Å and half at 5.50 Å (0.4 μB on Rh)", "energy_meV_per_magnetic_atom": 59}, {"order": "spins opposed in all of the Cr–Cr pairs at 4.52 Å and half at 5.50 Å (0.2 μB on Rh)", "energy_meV_per_magnetic_atom": 61}]}, "structure": {"cell": {"a": 4.522, "c": 8.95}, "sites": [["Cr", "2a", 0, 0, 0], ["Rh", "2a", 0, 0, 0.3359], ["Ti", "2a", 0, 0, 0.667], ["O", "4c", 0.1945, 0.1945, 0.1648], ["O", "4c", 0.1952, 0.1952, 0.8361], ["O", "4c", 0.2024, 0.2024, 0.5046]], "relaxed_in": "r²SCAN+U (U = 1 eV on Cr and 1.4 eV on Ti)", "starting_structure": "a calculated one from the Alexandria database"}, "ground_state": {"method": "r²SCAN+U", "program": "dft", "energy_above_hull_meV_per_atom": 53}, "notes_on_the_results": {"notes": ["By their coarse meshes of k-points, the list's energies can be several meV off.", "Spins are opposed in all of the Cr–Rh pairs at 3.01 Å and in all at 3.52 Å.", "This is the lowest state found from 19 collinear starts. The list's distances and energies, per Cr or Rh atom, are from rougher runs with fewer k-points, on the structure relaxed from parallel spins. With the two compared states relaxed and with the full k-points, the best other state whose large spins aren't parallel (spins opposed in none of the pairs at 4.52 Å and half at 5.50 Å) lies 15.2 meV per Cr or Rh atom higher. The list leaves out further states, from +65 up.", "The electrons with a U may settle in several states, and this is the lowest that a search found in this cell.", "It is a half-metal, with its gap in the minority spin.", "The crystal comes out as a metal with its U, which suits insulators: a U favours moments, and an order of charges or orbitals that would open a gap can be missed.", "The ground state leaves out spin–orbit coupling, which is strong on Rh, and can change or remove the moments, and with them the order and any gap."]}}